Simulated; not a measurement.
{"formula": "Ba2InCrTe5", "space_group": "Cmc2_1", "property": "orbital make-up of the electronic states", "method": {"name": "r²SCAN+rVV10, with Löwdin's projections of the states", "program": "our DFT code", "known_error": "In our tests on 61 crystals, our DFT code and VASP agreed within 0.05 eV on a centre and 1 point on a share nine times in ten, but another choice of orbitals often changes a share by 10 to 60% of itself, and typically moves a centre by 0.1 eV, or by 0.3 for an early metal's d and 0.7 for a metal's p."}, "notes": ["Our DFT code projects the states on free atoms' orbitals, made orthogonal by Löwdin's method, and our own script averages over energy, so counts and shares are approximate.", "A shell's centre is the mean energy of the middle 80% of its filled states, over all its element's atoms, and its marks are the means around their 10% and 90% points. Its count includes its share of the bonds, so a formally empty shell has one too.", "Energies are from the valence-band top, and states are counted down to −17 eV. A shell may have gaps between its marks, so its centre is a mean and needn't be a level. Weight in a distant band can pull a mark far out, and the centre too.", "The shares of the highest filled and the lowest empty state are means over any states that are degenerate with them. Those within 0.3 eV can differ, since a flatter band nearby can outweigh that state.", "The rest of the states lies in shells that aren't named, such as most elements' outer s, or in no orbital, as between the atoms. Most metals' empty p shells aren't projected on, so their neighbours' counts and shares take in part of that weight.", "The empty d shell of Ba is projected on for the shares, and not for the counts.", "The d shell of Ba is wide enough to take in part of the neighbours' states, so its weight in the filled states can be too high.", "These states are calculated without spin–orbit coupling, which would split Ba 5p, In 5p and Te 5p.", "The remaining notes are on the crystal's structure and ground state.", "Without a U, the gap in r²SCAN+rVV10 of a compound with moments on an open d shell can be several times too narrow.", "With spin–orbit coupling a gap in r²SCAN+rVV10 is usually too narrow, so it needn't be nearer the real one than the gap without.", "r²SCAN+rVV10 can choose the wrong magnetic order, or give one to a crystal that really has none."], "caution": "The crystal's structure or ground state is in some doubt; see the notes after the results.", "values": {"filled_shells": {"Ba 5p": {"electrons_per_atom": 6.0, "centre_eV": -13.36, "lower_mark_eV": -13.5, "upper_mark_eV": -12.7}, "In 5s": {"electrons_per_atom": 1.1, "centre_eV": -6.5, "lower_mark_eV": -11.6, "upper_mark_eV": -3.8}, "In 5p": {"electrons_per_atom": 1.8, "centre_eV": null, "lower_mark_eV": null, "upper_mark_eV": -1.7}, "Cr 3d": {"electrons_per_atom": 4.7, "centre_eV": -2.2, "lower_mark_eV": -3.4, "upper_mark_eV": -1.3}, "Te 5s": {"electrons_per_atom": 1.8, "centre_eV": -10.66, "lower_mark_eV": -12.0, "upper_mark_eV": -8.6}, "Te 5p": {"electrons_per_atom": 4.8, "centre_eV": -2.19, "lower_mark_eV": -4.2, "upper_mark_eV": -0.8}}, "shares_within_0.3_eV_of_the_valence_band_top_percent": {"Te 5p": 87, "Ba 5d": 5, "Cr 3d": 4, "In 5p": 1, "Te 5s": 1, "the rest": 3}, "shares_within_0.3_eV_of_the_conduction_band_bottom_percent": {"Cr 3d": 43, "Te 5p": 39, "Ba 5d": 8, "Te 5s": 5, "In 5s": 1, "the rest": 4}, "shares_of_the_highest_filled_state_percent": {"Te 5p": 91, "Cr 3d": 2, "Ba 5d": 2, "In 5p": 1, "Te 5s": 1, "the rest": 4}, "shares_of_the_lowest_empty_state_percent": {"Cr 3d": 50, "Te 5p": 32, "Ba 5d": 9, "Te 5s": 6, "the rest": 3}}, "structure": {"cell": {"a": 4.43, "b": 20.129, "c": 13.869}, "sites": [["Ba", "4a", 0, 0.1203, 0], ["Ba", "4a", 0, 0.1341, 0.3749], ["In", "4a", 0, 0.4397, 0.2501], ["Cr", "4a", 0, 0.2082, 0.6642], ["Te", "4a", 0, 0.0633, 0.6285], ["Te", "4a", 0, 0.2875, 0.0364], ["Te", "4a", 0, 0.3028, 0.301], ["Te", "4a", 0, 0.3459, 0.6835], ["Te", "4a", 0, 0.4956, 0.9212]], "relaxed_in": "r²SCAN+rVV10", "starting_structure": "a calculated one from the Alexandria database"}, "ground_state": {"method": "r²SCAN+rVV10", "program": "our DFT code", "energy_above_hull_meV_per_atom": 62, "magnetic_order": "antiferromagnetic"}, "notes_on_the_results": {"notes": ["Part of In 5p lies far down, among the s bands, which pull its lower mark down to −11.4 eV, and can pull its centre too, which comes out at −5.08 eV, so neither is given as a value.", "The highest energy at which Ba 5p holds most of the states is −13.06 eV, and the next band begins 0.90 eV above that.", "The remaining notes are on the crystal's structure and ground state.", "The ground state's band edges weren't searched for again with spin–orbit coupling, so its gap with that may be too wide."]}, "run_times": {"this_property": ["Our DFT code, r²SCAN+rVV10 single point with density of states, 2 runs (36 atoms, 63 k-points, 156-point k-mesh for the density of states, spin-polarised): 28 to 29 min each on 16 vCPUs (AMD EPYC).", "Of these, the runs added for the analysis of the shells (methods run: r²SCAN+rVV10) used 7.7 vCPU-hours.", "Of these, the runs added for the analysis of the band edges (methods run: r²SCAN+rVV10) used 7.5 vCPU-hours.", "A calculation may also rest on runs that weren't added for it."]}}